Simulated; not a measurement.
{"what": "the N 1s XPS line, atom by atom", "series": ["the N 1s line in this stack, by the atom's bonds and depth, with typical atoms of the commonest and the most unlike bondings"], "stack": "HfO₂/nitrided SiO₂ on Si(001)", "model": "The clean cell has 291 atoms and is 10.9 × 10.9 Å in the plane. It repeats 16 Å of Si, 6 Å of amorphous SiO₂, 11 Å of amorphous HfO₂ and 6 Å of amorphous SiO₂, with no vacuum. The cell is a periodic stack of 16 Å of Si(001), at its own r²SCAN lattice in the plane, and 11 Å of amorphous HfO₂, of about 9.5 g/cm³, with 6 Å of amorphous SiO₂ between them on each side. Each SiO₂ layer was melted with four N atoms (3.4×10¹⁴ cm⁻²) among its 14 Si, and all ended within about 2 Å of the HfO₂, bonded to both Si and Hf. The band edges are taken as the pure oxides'. The channel's two faces have 24 Si–O and 4 Si–H bonds, and 2 Si–Si between their own atoms. The film has just enough oxygen to close every shell. The learned potentials NEP89 and PET-MAD melted the film and cooled it over about 160 ps, with restraints that kept the faces' chosen bonds, the layers and a small dipole, and kept it from crystallising. It was chosen from several such quenches for a clean gap and a weak field in the channel, in r²SCAN. r²SCAN made and undid 72 defects in it, to let it settle, and relaxed its atoms and its period. A real interface has many local structures, and this is only one model.", "method": "XPS binding energies by ΔSCF in VASP 6.6.1, with plane waves to 420 eV and PAW potentials, in the screened hybrid HSE06, the meta-GGA r²SCAN and the GGA PBEsol, each self-consistent. A binding energy is the total energy with one core electron taken from one atom, less the ground state's, with the atoms held. The valence electrons relax about the hole. The hole is spherical and has no spin, and the other core electrons are frozen, so there are no multiplets, spin–orbit splittings, satellites or widths. The structures were relaxed beforehand in our DFT code's HSE06. The runs have the one k-point (¼, ¼, ¼). The electron leaves the cell, and the hole's periodic images are removed by this study's own solution of Komsa and Pasquarello's model, with the layers' calculated optical permittivities. That leaves a lone hole at its nearest interface, with the thick layer on each side going on for ever, and with any layer of under 8.5 Å between them as it is. No layer has free carriers. The PAW files are H, Hf_sv_GW, N, O and Si_GW. VASP's warning from BRMIX comes once, as a charged cell's run starts from neutral atoms' densities, and is harmless there. Where mixing didn't settle, a run went on by direct minimisation, and any error from FEXCP is that first try's.", "known_errors": "Against measurements, this study's HSE06 values (r²SCAN's at metals) were off on average by 0.32 eV (28.4%) in 55 shifts of atoms at interfaces or defects (with the right sign in 50 of the 51 of 0.3 eV or more), 0.33 eV (12.1%) in 16 shifts between layers (with the right sign in 16 of the 16 of 0.3 eV or more) and 0.42 eV (42% of a typical shift of 1 eV) in 38 lines counted from another element's or from a metal's Fermi level. Our marks are 25% with nine right signs in ten for each of the first two groups, and 0.5 eV for the third. By those, the first misses. Without GeO₂'s values, whose miss led us to change Ge's PAW file, the first group was 0.29 eV (26.6%) off, and the first misses. 49 more measured values have no calculated one. A measured peak's assignment to a bonding is itself often inferred, and some were measured on another shell, as Ga's and Ge's 3d. As a test of the frozen core, HSE06's shifts between gas molecules were set against all-electron ΔSCF in PySCF: N 1s was, on average over 5 shifts, 0.07 eV (2%) off. In r²SCAN, a cell of twice the area moved six shifts in three clean stacks by up to 0.04 eV (4% of a shift of 1 eV), and a 4 × 4 mesh of k-points by up to 0.01. A shift between two layers includes this model's interface dipole. Its error can only be judged from the band offsets, which have the functional's own error too.", "notes": ["A hole and its periodic images can pull an empty level under the filled ones, and the lowest state then has electrons in that level, which sudden photoemission need not put there. Where that happened or was likely, or the run didn't settle, the value is instead that of the state which direct minimisation reaches from the ground state's orbitals, with no empty bands, of which VASP warns. That is so in PBEsol for N127 and N153, and in r²SCAN and PBEsol for N159."], "conventions": "Each binding energy is calculated as a difference from the same line in a gas, and put on an absolute scale by the measured N 1s at 405.56 eV in NH₃ (as given in Huang, J. Chem. Theory Comput., 20, 7990, 2024). A shift uses no measured value. The valence edge of Si is its bulk's, at the layer's middle in the clean stack, in each functional's own bands, and a crystal's includes spin–orbit coupling. Its distance from this cell's last filled level is our DFT code's, with r²SCAN's for PBEsol. A measurement from the Fermi level is higher by that level's height over the edge. An IAO charge is an atom's charge in our DFT code's intrinsic atomic orbitals, in HSE06, without the hole. Atoms keep their numbers in the clean stack. A depth counts from the plane that divides two layers, which an interface's own atoms can lie on either side of. Interface 1 is the upper (001) face of Si under SiO₂. Interface 2 is the first interface of SiO₂ with HfO₂. Interface 3 is the second interface of SiO₂ with HfO₂. Interface 4 is the lower (001) face of Si under SiO₂.", "atoms_with_a_hole": [{"atom": "N137", "place": "0.3 Å into the amorphous HfO₂ from interface 2", "bonds_angstrom": {"Si236": 1.725, "Hf149": 2.226, "Hf201": 2.247, "Hf135": 2.421}, "iao_charge": -1.08, "N 1s binding energy from the valence edge of Si, eV": {"HSE06": 396.32, "r²SCAN": 396.47, "PBEsol": 396.86}}, {"atom": "N127", "place": "0.1 Å into the amorphous HfO₂ from interface 3", "bonds_angstrom": {"Si170": 1.673, "Si175": 1.739, "Hf192": 2.219}, "bond_angles_degrees": [90, 121, 145], "iao_charge": -1.17, "N 1s binding energy from the valence edge of Si, eV": {"HSE06": 396.61, "r²SCAN": 396.82, "PBEsol": 397.13}}, {"atom": "N163", "place": "0.2 Å into the amorphous SiO₂ from interface 3", "bonds_angstrom": {"Si175": 1.699, "Hf269": 2.037, "Hf192": 2.047}, "bond_angles_degrees": [97, 117, 133], "iao_charge": -1.01, "N 1s binding energy from the valence edge of Si, eV": {"HSE06": 395.89, "r²SCAN": 396.09, "PBEsol": 396.48}}, {"atom": "N159", "place": "0.4 Å into the amorphous SiO₂ from interface 3", "bonds_angstrom": {"Si184": 1.686, "Hf240": 2.046, "Hf230": 2.233, "Hf205": 2.645}, "iao_charge": -1.03, "N 1s binding energy from the valence edge of Si, eV": {"HSE06": 396.31, "r²SCAN": 396.46, "PBEsol": 396.86}}, {"atom": "N153", "place": "0.5 Å into the amorphous SiO₂ from interface 3", "bonds_angstrom": {"Si184": 1.684, "Si175": 1.704, "Hf230": 2.128}, "bond_angles_degrees": [96, 107, 124], "iao_charge": -1.1, "N 1s binding energy from the valence edge of Si, eV": {"HSE06": 396.46, "r²SCAN": 396.65, "PBEsol": 397.0}}], "median minutes for one hole on 32 CPUs, with each functional starting from the last one's orbitals": {"PBEsol": 2.8, "r²SCAN": 7.8, "HSE06": 59.0}, "run_times": ["single points of the ground state in VASP, in PBEsol, then r²SCAN, then HSE06 (291 atoms): 6,406 s on 32 vCPUs (AMD EPYC).", "single points with a core hole in VASP, in PBEsol, then r²SCAN, then HSE06, 5 runs (291 atoms): 3,602 to 11,087 s each on 32 vCPUs (AMD EPYC, Intel Xeon).", "single points with a core hole and no empty bands in VASP, from PBEsol's ground state, in PBEsol, 2 runs (291 atoms): 578 to 628 s each on 32 vCPUs (AMD EPYC, Intel Xeon).", "single points with a core hole and no empty bands in VASP, from PBEsol's ground state, in PBEsol, then r²SCAN (291 atoms): 854 s on 32 vCPUs (AMD EPYC)."]}